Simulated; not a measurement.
{"formula": "LaOCl", "space_group": "P4/nmm", "property": "an insulator's quasiparticle gap, as photoemission measures it", "method": {"name": "G₀W₀, starting from the crystal as relaxed in r²SCAN", "program": "dft", "settings": {"start": "HSE06"}, "as_run": ["G₀W₀ from HSE06, by the DFT code, on the structure that r²SCAN relaxed in the DFT code, with the screening's full dependence on frequency and without spin–orbit coupling or phonons."], "by_quantity": ["band gap, least direct gap: G₀W₀ from HSE06"], "in_general": "One step of many-body perturbation theory corrects a starting functional's band edges for screened exchange and correlation. Excitons, phonons and spin–orbit coupling, which usually lower absorption edges, are left out. Started from r²SCAN it averaged 0.1 eV above 24 simple solids' measured gaps, and started from HSE06 0.3, scattering by 0.2. From r²SCAN, shallow filled d levels left gaps too narrow, by 1.4 eV in CuCl and 0.5 in ZnO, probably partly because our basis is incomplete. The DFT code calculates the quasiparticle levels. Our own scripts extrapolate them in plane waves and k-points, interpolate the corrections onto the crystal's denser bands, and for heavy atoms may estimate spin–orbit coupling from its effect in r²SCAN."}, "notes": ["G₀W₀ from HSE06, by the DFT code, on the structure that r²SCAN relaxed in the DFT code, with the screening's full dependence on frequency and without spin–orbit coupling or phonons."], "caution": "Some of these results are doubtful; see the notes after them.", "values": {"band_gap_by_G₀W₀_from_HSE06_in_eV": 6.93, "least_direct_gap_by_G₀W₀_from_HSE06_in_eV": 7.0, "excess_of_the_least_direct_gap_over_the_band_gap_by_G₀W₀_from_HSE06_in_eV": 0.07}, "structure": {"origin_choice": 2, "cell": {"a": 4.119, "c": 6.947}, "sites": [["La", "2c", 0.25, 0.25, 0.1744], ["O", "2a", 0.75, 0.25, 0], ["Cl", "2c", 0.25, 0.25, 0.6317]], "relaxed_in": "r²SCAN", "starting_structure": "a measured one from the Crystallography Open Database"}, "notes_on_the_results": {"notes": ["Band gap by G₀W₀: 6.93 eV, indirect, from a point near k = (0.17, 0.17, 0.04) to Γ. The least direct gap is 7.00 eV, at Γ. In r²SCAN the valence-band top is at Γ, where G₀W₀'s band is too near its own top to tell which is higher. Here k is in the reciprocal axes of the conventional cell.", "In HSE06, G₀W₀'s two edge states lie 5.76 eV apart. With bare exact exchange in place of HSE06's exchange and correlation they would lie 14.5 eV apart, so screening takes back 7.6 eV. The quasiparticles' weights Z are 0.79 at the top and 0.85 at the bottom.", "Convergence: 64 k-points, with the screening and the empty bands cut off at 100 eV, give an unconverged 6.53 eV. Extrapolating the mesh, from 32 and 64 points, changes that by −0.01 eV. Extrapolating the basis, by runs with harder PAW files and cutoffs of up to 400 eV on a coarser mesh, from r²SCAN, and by a remainder that is fitted to higher cutoffs in small cells, changes it by +0.40 eV. An edge lies between the mesh's points, where the correction is interpolated. The numerical error is about ±0.08 eV, mostly from the basis.", "Spin–orbit coupling narrows r²SCAN's gap by 0.04 eV."], "on_the_method": {"caveats": ["An edge lies between the mesh's points, where the correction is interpolated. The numerical error is about ±0.08 eV, mostly from the basis."], "uncertainty_of_the_calculation": {"band gap": "0.08 eV"}}}, "run_times": {"this_calculation": ["G₀W₀@HSE06 quasiparticle energies with their ground state, 2 runs (6 atoms, 292 bands, 100 eV screening cutoff): 43 s (32 k-points) and 70 s (64 k-points) on 4 vCPUs (Intel Xeon).", "G₀W₀@r²SCAN quasiparticle energies with their ground state, 3 runs (6 atoms, 4 k-points): from 9 s (292 bands, 100 eV screening cutoff) to 38 s (1,146 bands, 260 eV screening cutoff) on 4 vCPUs (Intel Xeon), summing to 67 s.", "G₀W₀@r²SCAN quasiparticle energies with their ground state (6 atoms, 4 k-points, 2,165 bands, 400 eV screening cutoff): 38 s on 16 vCPUs (AMD EPYC).", "r²SCAN single point with band energies, 2 runs (6 atoms, 72 k-points): 3 s (bands at 11 k-points) and 7 s (bands at 1 k-point) on 4 vCPUs.", "r²SCAN+SOC single point with band energies (6 atoms, 72 k-points, with a search for the band edges over many further k-points): 12 s on 16 vCPUs (Intel Xeon).", "Together these used 26 vCPU-minutes."]}}